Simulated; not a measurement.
{"material": "amorphous Si₆₄B₂₆La₁₀ oxide", "family": "silicate glasses and oxynitrides", "design": {"base": "Si", "second": "La", "second_percent": 10, "third": "B", "third_percent": 26, "fourth": null, "fourth_percent": 0, "nitrogen": 0}, "nominal_atomic_percent": {"B": 9.22, "La": 3.55, "O": 64.54, "Si": 22.7}, "method": "One cell of this glass, which learned potentials quenched from the melt and DFT then relaxed. One cell's values scatter about the glass's. Springs kept the hot anions from pairing. So fast a quench leaves more disorder than a real glass has, and the composition may really crystallise or unmix. VASP then calculated the cells in r²SCAN+rVV10 at one k-point, without spin. A cell counts as relaxed if no force is over 0.15 eV/Å. A learned potential proposes how the ions follow a strain or a field, and directions in which it slides are pinned. That can leave one cell's modulus a fifth too high. The moduli are Voigt's averages, an upper bound. Neighbours are counted within 1.32 times the cation's usual distance to its three nearest anions, and their means are over the cations. The mean bond length averages each kind of bond's median. The formation energy is from the elements' crystals and molecules, whose runs had their own cutoff and k-meshes, with no correction. ε∞ and the Born charges are plain r²SCAN's. The spectrum is VASP's r²SCAN+U, with a U of 3 eV on La's 4f shell, in Dudarev's form. It is of independent electrons on a 2×2×2 mesh, with the empty bands raised by HSE06's shift from r²SCAN+U's levels. Tauc's line is fitted where α is 30,000 to 200,000 per cm, and no gap is given where it ends well below the cells' lowest transitions. The index is at 633 nm, from ε∞ in a finite field, with that spectrum's dispersion.", "check_against_measurements": {"summary": "Against measurements on dense films and bulk glasses of oxides and oxynitrides, this method's mean error, and its root-mean-square error in a change, were: density 1% low and 5% (45 cases); Young's modulus 18% low and 21% (29 cases); index 1% high and 3% (34 cases); dielectric constant κ 3% low and 37% (76 cases); Tauc gap 13% low and 23% (31 cases, and 1 with no value). Over amorphous materials of all sorts, they were 1% high and 2% for 50 bond lengths, and 1% high and 13% for 53 coordination numbers. No formation energy or thermal conductivity was compared. Those cases had no U on La, so the Tauc gap and the index with it haven't been compared with measurements.", "properties": {"density": {"bar": "met", "least_change_taken_as_resolved": "12%"}, "Young's modulus": {"bar": "missed, with an error in a change of 21% (23% among films), against a bar of 11% and 64% for predicting no change", "least_change_taken_as_resolved": "26%"}, "refractive index": {"bar": "missed, with an error in a change of 4.1% among films, against a bar of 3.5% and 19% for predicting no change", "least_change_taken_as_resolved": "7%"}, "dielectric constant κ": {"bar": "missed, with an error in a change of 37% (45% among films), against a bar of 15% and 90% for predicting no change", "least_change_taken_as_resolved": "45%"}, "Tauc gap": {"bar": "missed, with an error in a change of 23%, against a bar of 9% and 39% for predicting no change", "least_change_taken_as_resolved": "26%"}, "mean bond length": {"bar": "missed, with an error in a change of 2.7% among films, against a bar of 2% and 22% for predicting no change", "least_change_taken_as_resolved": "4%"}, "mean coordination number": {"bar": "missed, with an error in a change of 13% (15% among films), against a bar of 10% and 69% for predicting no change", "least_change_taken_as_resolved": "17%"}}}, "atoms_in_the_cell": {"B": 10, "La": 4, "O": 67, "Si": 23}, "density_g_per_cm3": 2.608, "youngs_modulus_gpa": null, "mean_coordination": 3.892, "mean_bond_length_angstrom": 1.692, "formation_energy_ev_per_atom": -2.91, "static_dielectric_constant": 5.167, "refractive_index": 1.529, "tauc_gap_ev": 6.951, "bulk_modulus_gpa": null, "shear_modulus_gpa": null, "electronic_dielectric_constant": 2.309, "hse06_gap_between_levels_at_gamma_ev": 5.853, "failures": [], "structure_from_the_learned_potential": {"cubic_cell_side_angstrom": 11.498, "positions_angstrom": {"B": [[3.446, 10.96, 1.938], [6.611, 1.637, 6.788], [6.645, 10.574, 10.241], [10.876, 3.707, 3.653], [0.258, 8.088, 3.046], [4.965, 7.626, 0.334], [2.433, 5.976, 6.845], [7.057, 6.702, 8.071], [9.053, 6.171, 7.117], [0.294, 9.19, 7.055]], "La": [[8.893, 0.524, 3.245], [2.128, 1.776, 3.84], [5.98, 4.412, 6.091], [2.398, 5.345, 2.939]], "O": [[0.694, 3.619, 3.443], [10.14, 3.065, 6.765], [8.083, 9.951, 7.181], [0.441, 0.397, 3.277], [0.988, 8.337, 0.283], [4.704, 10.953, 4.464], [0.359, 2.43, 10.244], [4.693, 10.472, 1.954], [8.301, 7.637, 2.354], [10.704, 9.919, 7.324], [3.116, 9.186, 5.465], [9.247, 5.263, 1.811], [3.542, 11.493, 6.794], [9.972, 3.236, 0.265], [9.412, 2.759, 9.251], [6.92, 6.403, 9.415], [3.004, 3.248, 2.023], [0.537, 8.731, 5.778], [11.346, 7.346, 9.636], [1.509, 7.788, 3.631], [6.6, 4.33, 10.977], [2.471, 7.373, 9.917], [6.318, 9.933, 9.141], [8.405, 5.073, 6.469], [10.412, 5.908, 6.942], [9.489, 0.652, 7.651], [10.394, 4.544, 4.621], [9.926, 2.993, 2.885], [2.34, 10.259, 2.298], [2.091, 1.255, 8.625], [3.342, 4.967, 7.014], [4.954, 6.463, 11.103], [2.854, 2.048, 11.052], [10.017, 7.278, 0.368], [4.395, 5.039, 4.113], [3.265, 0.822, 1.759], [10.372, 9.608, 10.743], [5.907, 2.06, 5.769], [5.196, 2.413, 0.686], [5.619, 4.731, 1.811], [11.426, 9.35, 2.739], [6.133, 8.134, 0.847], [2.223, 6.117, 0.892], [4.078, 2.604, 7.751], [10.921, 7.027, 2.814], [3.749, 8.232, 0.535], [5.81, 6.991, 3.116], [9.426, 11.104, 5.213], [6.939, 11.183, 11.254], [9.951, 0.723, 10.778], [0.357, 11.123, 0.754], [6.99, 4.803, 4.127], [5.439, 9.672, 6.682], [6.446, 0.477, 7.513], [1.216, 8.856, 8.028], [6.144, 6.474, 7.156], [6.669, 0.552, 3.102], [9.367, 10.837, 1.461], [7.614, 2.522, 7.309], [2.405, 6.652, 5.647], [1.536, 6.249, 7.815], [7.686, 3.064, 1.514], [4.853, 4.706, 9.117], [8.399, 7.104, 7.78], [2.3, 3.831, 9.254], [6.675, 9.452, 3.207], [2.148, 2.064, 6.031]], "Si": [[10.314, 10.936, 0.192], [2.372, 7.468, 0.053], [1.925, 8.152, 5.187], [0.749, 10.689, 2.262], [9.179, 3.686, 1.578], [3.616, 2.219, 0.957], [6.738, 8.076, 2.362], [6.591, 10.382, 7.571], [9.591, 6.838, 1.844], [11.042, 8.168, 11.006], [6.277, 3.597, 0.883], [5.83, 5.498, 10.155], [3.609, 4.046, 8.358], [9.936, 4.527, 6.141], [2.966, 1.451, 7.253], [5.767, 5.372, 3.295], [1.261, 7.455, 8.852], [5.735, 10.788, 3.175], [10.287, 2.264, 10.513], [9.146, 2.207, 7.76], [1.88, 2.348, 9.809], [4.205, 10.335, 5.87], [9.435, 10.776, 6.76]]}}, "structure_relaxed_by_dft": {"cubic_cell_side_angstrom": 11.489, "positions_angstrom": {"B": [[3.418, 10.909, 1.969], [6.61, 1.687, 6.765], [6.616, 10.65, 10.249], [10.811, 3.749, 3.697], [0.265, 8.025, 3.029], [4.997, 7.638, 0.286], [2.424, 5.918, 6.835], [7.05, 6.747, 8.091], [9.034, 6.302, 7.133], [0.303, 9.184, 7.018]], "La": [[8.856, 0.525, 3.179], [2.01, 1.749, 3.878], [5.979, 4.488, 6.102], [2.417, 5.336, 2.927]], "O": [[0.648, 3.665, 3.536], [10.175, 3.2, 6.836], [8.127, 10.026, 7.155], [0.372, 0.335, 3.248], [1.003, 8.31, 0.235], [4.72, 10.908, 4.473], [0.337, 2.431, 10.21], [4.667, 10.422, 1.972], [8.312, 7.621, 2.337], [10.74, 9.972, 7.265], [3.155, 9.125, 5.472], [9.222, 5.232, 1.776], [3.547, 11.432, 6.807], [9.955, 3.144, 0.311], [9.361, 2.777, 9.279], [6.986, 6.309, 9.406], [2.953, 3.214, 2.079], [0.563, 8.727, 5.74], [11.328, 7.273, 9.611], [1.521, 7.743, 3.617], [6.573, 4.266, 10.99], [2.471, 7.319, 9.865], [6.384, 9.984, 9.143], [8.382, 5.151, 6.562], [10.391, 6.068, 6.88], [9.559, 0.732, 7.621], [10.273, 4.592, 4.627], [9.899, 2.994, 2.919], [2.307, 10.198, 2.296], [2.107, 1.203, 8.66], [3.345, 4.917, 7.014], [5.0, 6.453, 11.074], [2.802, 2.017, 11.105], [10.033, 7.243, 0.365], [4.406, 5.088, 4.124], [3.235, 0.789, 1.831], [10.363, 9.559, 10.686], [5.879, 2.133, 5.772], [5.15, 2.384, 0.747], [5.615, 4.717, 1.829], [11.404, 9.274, 2.692], [6.157, 8.163, 0.807], [2.269, 6.117, 0.88], [4.09, 2.547, 7.777], [10.921, 6.954, 2.814], [3.771, 8.241, 0.451], [5.808, 7.012, 3.065], [9.434, 11.213, 5.187], [6.818, 11.286, 11.268], [9.951, 0.679, 10.709], [0.357, 11.07, 0.715], [7.011, 4.848, 4.127], [5.488, 9.669, 6.696], [6.45, 0.521, 7.489], [1.194, 8.796, 8.002], [6.108, 6.562, 7.193], [6.624, 0.583, 3.086], [9.354, 10.792, 1.407], [7.646, 2.556, 7.253], [2.405, 6.612, 5.645], [1.506, 6.173, 7.791], [7.66, 3.022, 1.544], [4.876, 4.681, 9.093], [8.37, 7.23, 7.79], [2.323, 3.791, 9.268], [6.71, 9.469, 3.172], [2.146, 2.016, 6.068]], "Si": [[10.308, 10.888, 0.141], [2.394, 7.451, 0.008], [1.946, 8.115, 5.172], [0.715, 10.627, 2.231], [9.152, 3.651, 1.595], [3.571, 2.178, 1.017], [6.758, 8.09, 2.324], [6.632, 10.419, 7.566], [9.592, 6.8, 1.835], [11.041, 8.124, 10.968], [6.247, 3.554, 0.917], [5.857, 5.452, 10.148], [3.627, 3.997, 8.361], [9.908, 4.638, 6.171], [2.978, 1.397, 7.281], [5.778, 5.398, 3.294], [1.244, 7.391, 8.816], [5.729, 10.779, 3.165], [10.264, 2.235, 10.503], [9.166, 2.274, 7.759], [1.871, 2.315, 9.826], [4.233, 10.287, 5.879], [9.476, 10.849, 6.729]]}}, "notes_on_the_results": {"why_null": "Values of youngs_modulus_gpa, bulk_modulus_gpa and shear_modulus_gpa that aren't known to be sound are left out."}, "run_times": ["melt and quench on the learned potential PET-MAD-S 1.6 (with VASP's single points, to correct its pressure), 6 runs (96 to 104 atoms): 2,774 to 7,612 s each on 4 vCPUs (AMD EPYC, Intel Xeon).", "r²SCAN+rVV10 relaxation in VASP, 6 runs (96 to 104 atoms): 326 to 868 s each on 16 vCPUs (AMD EPYC, Intel Xeon).", "r²SCAN response to a field in VASP, 4 runs (99 to 104 atoms): 1,228 to 2,639 s each on 16 vCPUs (AMD EPYC, Intel Xeon).", "r²SCAN+rVV10 force constants in VASP, 4 runs (99 to 104 atoms): 449 to 917 s each on 16 vCPUs (AMD EPYC, Intel Xeon).", "r²SCAN+rVV10 elastic constants in VASP, 6 runs (96 to 104 atoms): 821 to 1,346 s each on 16 vCPUs (AMD EPYC, Intel Xeon).", "HSE06 levels in VASP, 4 runs (99 to 104 atoms): 181 to 268 s each on 16 vCPUs (AMD EPYC, Intel Xeon).", "r²SCAN+U levels in VASP, 4 runs (99 to 104 atoms): 144 to 222 s each on 4 vCPUs (AMD EPYC).", "r²SCAN+U optical spectrum in VASP, 4 runs (99 to 104 atoms): 689 to 871 s each on 16 vCPUs (AMD EPYC, Intel Xeon)."]}